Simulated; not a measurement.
{"formula": "Mn3As2", "space_group": "C2/m", "property": "relaxed structure and formation energy", "method": {"name": "r²SCAN", "program": "dft", "known_error": "On magnetic metals in our tests, it missed measured formation enthalpies by 0.08 eV per atom and volumes by 2% on average. Its competing phases and elements may have used any of our builds. Put on one zero, their energies agreed within 0.13 meV per atom in nine of ten, but about one magnetic run in fifty ended in another state."}, "notes": ["A learned potential took the relaxation's first steps, and DFT finished it. No distortion of lower symmetry was looked for, except any that an order of spins or orbitals brings, so the crystal may be unstable against one.", "The hull is built from a list of measured and predicted phases of these elements, in the same method. Most of those were relaxed by a learned potential and then loosely by DFT, which in a few left the potential's cell as it was.", "In our tests the cohesive energies of 22 transition metals missed by 0.4 eV per atom on average, and a compound carries its elements' errors in proportion.", "The states at the Fermi level are averaged over about 0.1 eV.", "A label such as Mn1 counts that element's sites, in the structure's order.", "The formation energy is relative to antiferromagnetic δ-Mn (lower in r²SCAN than its usual form) and black As (not its usual form).", "A non-collinear magnetic order, of which none was calculated, may be lower.", "r²SCAN can give a metal moments that are too large, or that the real one lacks, and can choose the wrong order.", "r²SCAN's large moments on Mn made several metals' volumes over 5% too large in our tests."], "caution": "Some of these results are doubtful; see the notes after them.", "values": {"formation_energy_eV_per_atom": -0.399, "energy_above_hull_meV_per_atom": 31, "cohesive_energy_eV_per_atom": 3.48, "band_gap_eV": 0.0, "states_at_fermi_level_per_eV_per_atom": 0.3, "unenhanced_sommerfeld_coefficient_mJ_per_K2_per_mol_of_atoms": 0.7, "density_g_per_cm3": 6.12, "volume_Å3_per_atom": 17.07, "magnetic_order": "antiferromagnetic", "kind_of_order_is_decided_in_this_method": false, "net_moment_μB_per_formula_unit": 0.0, "dimensions_of_bonding": 3, "is_polar": false, "nearest_neighbours_Å": {"Mn–As": 2.5}, "neighbours": {"Mn1": "6 As (2 at 2.58 and 4 at 2.80 Å) and 2 Mn at 3.07 Å [MnAs₆ octahedron, angles 84 to 96°]", "Mn2": "4 As (2 at 2.50 and 2 at 2.69 Å) and 8 Mn (4 at 2.86 and 4 at 2.99 Å)", "Mn3": "5 As (1 at 2.51, 2 at 2.60 and 2 at 2.70 Å) and 3 Mn (2 at 2.86 and 1 at 3.07 Å)", "Mn4": "5 As (1 at 2.56, 2 at 2.61 and 2 at 2.71 Å) and 6 Mn at 2.99 to 3.22 Å", "As1": "7 Mn at 2.50 to 2.61 Å", "As2": "8 Mn at 2.56 to 2.80 Å"}, "lowest_mixture_of_other_formulas": [{"formula": "Mn4As3", "space_group": "C2/m", "share_of_atoms": 0.7, "formation_energy_eV_per_atom": -0.412, "structure_is_from": "the Materials Project"}, {"formula": "Mn2As", "space_group": "P4/nmm", "share_of_atoms": 0.3, "formation_energy_eV_per_atom": -0.364, "structure_is_from": "the Materials Project"}], "energy_above_that_mixture_meV_per_atom": -2}, "structure": {"cell": {"a": 13.318, "b": 3.73, "c": 9.263, "beta": 132.11}, "sites": [["Mn", "2a", 0, 0, 0], ["Mn", "2d", 0, 0.5, 0.5], ["Mn", "4i", 0.1206, 0, 0.4211], ["Mn", "4i", 0.2003, 0, 0.8282], ["As", "4i", 0.2521, 0, 0.316], ["As", "4i", 0.4419, 0, 0.1606]], "relaxed_in": "r²SCAN", "before_relaxation": {"source": "a calculated one from the Materials Project", "space_group": "C2/m", "cell": {"a": 12.867, "b": 3.481, "c": 8.702, "beta": 131.71}, "sites": [["Mn", "2a", 0, 0, 0], ["Mn", "2d", 0, 0.5, 0.5], ["Mn", "4i", 0.1072, 0, 0.4095], ["Mn", "4i", 0.1957, 0, 0.8262], ["As", "4i", 0.2505, 0, 0.3208], ["As", "4i", 0.44, 0, 0.1551]]}}, "measured": ["The measured magnetic order is ferrimagnetic, with canted, non-collinear moments, at 3 K, by neutron powder diffraction (Karigerasi et al., arXiv:2008.01776, 2020).", "The measured net moment is 0.99 μB per formula unit, in a field of 10 kOe, at a low temperature, by magnetometry, on a powder (Karigerasi et al., arXiv:2008.01776, 2020).", "The measured ordered moment of its Mn atoms is 4.48 ± 0.13 μB, the largest of four Mn sites, at 3 K, by neutron diffraction, on a powder (Karigerasi et al., arXiv:2008.01776, 2020).", "The measured Curie temperature is about 270 K, by magnetometry and calorimetry, on a powder (Karigerasi et al., arXiv:2008.01776, 2020).", "A real order can be non-collinear, or repeat over a longer distance than any of the few arrangements that are calculated.", "A measured moment includes the orbital part, which a calculation without spin–orbit coupling leaves out.", "An ordered moment that is measured by neutrons includes the orbital part, and in an antiferromagnet is lowered by zero-point fluctuations of the spins, while a calculated one is the spin within a sphere."], "notes_on_the_results": {"notes": ["Through its 4 to 6 As, each Mn shares faces with 0 to 2 Mn, edges with 8 to 11 Mn, and corners with 10 to 18 Mn (Mn–As–Mn 123 to 158°).", "The crystal lies 31 meV per atom above another structure of this formula, one from our own calculations in space group Ibam. That structure has a formation energy of −0.430 eV per atom and 20.8 Å³ per atom, and is listed with 10 atoms in its primitive cell. On its own mesh of k-points, that structure's gap is 1.0 eV in r²SCAN (a full calculation may find another magnetic order, and a gap that differs by about 1 eV).", "The magnetic order is undecided, since the lowest states are too close to rank with confidence.", "It has no gap, as the valence and conduction bands overlap, by at least 0.66 eV."]}, "run_times": {"relaxation_and_ground_state": ["r²SCAN single point (10 atoms, 81 k-points, spin-polarised): 16 s on 4 vCPUs (AMD EPYC).", "r²SCAN single point, 43 runs (spin-polarised): from 8 s (10 atoms, 300 k-points, light settings) to 45 s (20 atoms, 320 k-points) on 16 vCPUs (AMD EPYC), summing to 12 min.", "r²SCAN relaxation, 8 runs (spin-polarised): from 19 s (10 atoms, 240 k-points, 4 steps) to 50 s (20 atoms, 120 k-points, 6 steps) on 16 vCPUs (AMD EPYC), summing to 4.7 min.", "r²SCAN single point with band energies, 3 runs (20 atoms, 320 k-points, spin-polarised): from 34 s (bands at 30 k-points) to 73 s (bands at 205 k-points) on 16 vCPUs (AMD EPYC), summing to 2.5 min.", "Together these used 5.2 vCPU-hours."]}}